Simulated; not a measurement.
{"formula": "LiGdMnO3", "space_group": "Cmcm", "property": "effective masses", "method": {"name": "r²SCAN+U without spin–orbit coupling or phonons, as the bare bands' conductivity masses, averaged over each edge's carriers at 300 K", "program": "The DFT code and BoltzTraP2 26.3.1", "known_error": "We have no test on magnets, whose masses depend strongly on the functional and the U."}, "notes": ["A carrier's mass is the harmonic mean over directions.", "The distance to the next band is the least at one k-point, among the states within 0.1 eV of the edge.", "A density-of-states mass is that of one band with both spins which would hold as many carriers.", "Spin–orbit coupling on its heavy atoms can change the masses markedly.", "The moments are held in their order, which a real crystal may have lost at 300 K. Another order, even of nearly the same energy, can halve or double a heavy mass.", "Values are capped at 50 mₑ. A heavier mass is only rough, and the interpolation's noise can make it far too light.", "These masses can depend strongly on the U, and with the same U two codes differed by a quarter in one of our tests. Real carriers in such a crystal may hop as small polarons, which are left out.", "Coordinates of k are in the reciprocal axes of the conventional cell.", "The remaining notes are on the crystal's structure and ground state.", "In our tests on oxides, the gap in r²SCAN with a U missed measured ones by 0.5 eV on average, and was about as often too wide as too narrow.", "r²SCAN+U can choose the wrong magnetic order, or give one to a crystal that really has none."], "caution": "Some of these results are doubtful; see the notes after them.", "values": {"electron_mass_mₑ": 0.4, "electron_masses_by_direction_mₑ": {"along c": 0.25, "along a": 0.28, "along b": "over 50"}, "electron_density_of_states_mass_mₑ": 0.83, "effective_density_of_conduction_states_at_300_K_per_cm3": 1.9e+19, "conduction_bottom_at": "Γ", "distance_to_the_next_conduction_band_of_its_spin_eV": 2.79, "distance_to_the_conduction_bottom_of_the_other_spin_eV": 0.93, "hole_mass_mₑ": 1.5, "hole_masses_by_direction_mₑ": {"along c": 0.74, "along a": 1.7, "along b": 40}, "hole_density_of_states_mass_mₑ": 2.4, "effective_density_of_valence_states_at_300_K_per_cm3": 9.5e+19, "valence_top_at": "zone-boundary point k = (0.5, 0.5, 0)", "distance_to_the_next_valence_band_of_its_spin_eV": 0.08, "distance_to_the_valence_top_of_the_other_spin_eV": 0.49}, "structure": {"cell": {"a": 3.35, "b": 13.89, "c": 6.185}, "sites": [["Li", "4c", 0, 0.35, 0.25], ["Gd", "4a", 0, 0, 0], ["Mn", "4c", 0, 0.7019, 0.25], ["O", "4c", 0, 0.4911, 0.25], ["O", "8f", 0, 0.1629, 0.4972]], "relaxed_in": "r²SCAN+U (U = 1.7 eV on Mn)", "starting_structure": "a calculated one from the Open Quantum Materials Database"}, "ground_state": {"method": "r²SCAN+U", "program": "dft", "energy_above_hull_meV_per_atom": 299, "magnetic_order": "ferrimagnetic", "kind_of_order_is_decided_in_this_method": false}, "notes_on_the_results": {"notes": ["Electrons, whose edge lies at Γ: 0.25 mₑ along c, 0.28 along a and 3600 along b, with a harmonic mean of 0.40. Their density-of-states mass, that of one band with both spins which would hold as many carriers as all their valleys do, is 0.83 mₑ. At the edge's own wavevector, the next band of its spin lies 2.85 eV higher. Among the states within 0.1 eV of the edge, that vertical distance falls to about 2.79 eV. The other spin's edge lies about 0.93 eV higher.", "The gap of these bands, 0.24 eV, is well under HSE06's, 1.04, but HSE06 can overstate the gaps of such compounds, so either may be the nearer.", "The real crystal may be a metal, without these band edges.", "The remaining notes are on the crystal's structure and ground state.", "The magnetic order is undecided, since the lowest states are too close to rank with confidence.", "The gap depends on the order: in r²SCAN+U and on the same k-points, another state, with opposed spins and no net moment, has a gap that is 0.37 eV wider."]}, "run_times": {"this_property": ["r²SCAN+U single point with band energies, 6 runs (12 atoms, 288 k-points, spin-polarised): from 11 s (bands at 255 k-points) to 20 s (bands at 242 k-points) on 16 vCPUs (AMD EPYC), summing to 95 s.", "r²SCAN+U single point with band energies (12 atoms, 288 k-points, bands at 1 k-point, spin-polarised): 19 s on 4 vCPUs (AMD EPYC).", "BoltzTraP2, band interpolation and Boltzmann transport (12 atoms, 5 bands, 738 irreducible k-points): 37 s on 4 vCPUs (AMD EPYC).", "Together these used 29 vCPU-minutes."]}}